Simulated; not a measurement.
{"formula": "WNi9In2", "space_group": "P4/mmm", "property": "relaxed structure and formation energy", "method": {"name": "r²SCAN", "program": "dft", "known_error": "On alloys and other crystals with few anions or none in our tests, it missed measured formation enthalpies by 0.05 eV per atom and volumes by 1.5% on average. Its competing phases and elements may have used any of our builds. Put on one zero, their energies agreed within 0.13 meV per atom in nine of ten, but about one magnetic run in fifty ended in another state."}, "notes": ["A learned potential took the relaxation's first steps, and DFT finished it. No distortion of lower symmetry was looked for, except any that an order of spins or orbitals brings, so the crystal may be unstable against one.", "The values with spin–orbit coupling rest on a further run, with no atom moved. All the others leave it out.", "The hull is built from a list of measured and predicted phases of these elements, in the same method. Most of those were relaxed by a learned potential and then loosely by DFT, which in a few left the potential's cell as it was.", "In our tests the cohesive energies of 22 transition metals missed by 0.4 eV per atom on average, and a compound carries its elements' errors in proportion.", "The states at the Fermi level are averaged over about 0.1 eV.", "A label such as Ni1 counts that element's sites, in the structure's order.", "The formation energy is relative to bcc W, ferromagnetic fcc Ni and tetragonal In.", "Our list of phases has no other structure of this formula, so none was compared."], "values": {"formation_energy_eV_per_atom": -0.074, "energy_above_hull_meV_per_atom": 26, "cohesive_energy_eV_per_atom": 4.63, "band_gap_eV": 0.0, "states_at_fermi_level_per_eV_per_atom": 0.24, "unenhanced_sommerfeld_coefficient_mJ_per_K2_per_mol_of_atoms": 0.57, "density_g_per_cm3": 10.65, "volume_Å3_per_atom": 12.24, "magnetic_order": "none", "formation_energy_with_spin_orbit_eV_per_atom": -0.074, "band_gap_with_spin_orbit_eV": 0.0, "states_at_fermi_level_with_spin_orbit_per_eV_per_atom": 0.25, "dimensions_of_bonding": 3, "is_polar": false, "nearest_neighbours_Å": {"Ni–Ni": 2.5, "W–Ni": 2.5, "Ni–In": 2.59}, "neighbours": {"W": "12 Ni (8 at 2.50 and 4 at 2.59 Å) [cuboctahedron]", "Ni1": "8 Ni at 2.50 Å and 4 W at 2.59 Å [cuboctahedron]", "Ni2": "8 Ni (4 at 2.59 and 4 at 2.63 Å) and 4 In at 2.60 Å [cuboctahedron]", "Ni3": "4 In at 2.59 Å and 8 Ni (4 at 2.63 and 4 at 2.64 Å) [cuboctahedron]", "Ni4": "2 W at 2.50 Å, 8 Ni (2 at 2.50, 4 at 2.59 and 2 at 2.64 Å) and 2 In at 2.67 Å [cuboctahedron]", "In": "12 Ni (4 at 2.59, 4 at 2.60 and 4 at 2.67 Å) [cuboctahedron]"}, "shortest_distances_of_other_pairs_Å": {"W–In": 3.64, "W–W": 3.66, "In–In": 3.66}, "lowest_mixture_of_other_formulas": [{"formula": "WNi4", "space_group": "I4/m", "share_of_atoms": 0.417, "formation_energy_eV_per_atom": -0.061, "structure_is_from": "the Materials Project"}, {"formula": "NiIn", "space_group": "P6/mmm", "share_of_atoms": 0.333, "formation_energy_eV_per_atom": -0.222, "structure_is_from": "the Materials Project"}, {"formula": "Ni", "share_of_atoms": 0.25}], "energy_above_that_mixture_meV_per_atom": 26}, "structure": {"cell": {"a": 3.659, "c": 10.972}, "sites": [["W", "1a", 0, 0, 0], ["Ni", "1c", 0.5, 0.5, 0], ["Ni", "2e", 0, 0.5, 0.5], ["Ni", "2h", 0.5, 0.5, 0.3284], ["Ni", "4i", 0, 0.5, 0.1547], ["In", "2g", 0, 0, 0.3321]], "relaxed_in": "r²SCAN", "before_relaxation": {"source": "a guess, made by putting other elements into a structure that a learned potential had relaxed, and scaling its cell", "space_group": "P4/mmm", "cell": {"a": 3.667, "c": 10.975}, "sites": [["W", "1a", 0, 0, 0], ["Ni", "1c", 0.5, 0.5, 0], ["Ni", "2e", 0, 0.5, 0.5], ["Ni", "2h", 0.5, 0.5, 0.3282], ["Ni", "4i", 0, 0.5, 0.1547], ["In", "2g", 0, 0, 0.3317]]}}, "notes_on_the_results": {"notes": ["No lower state came from starting with parallel or opposed spins."]}, "run_times": {"relaxation_and_ground_state": ["The learned potential PET-OMat, first guess at the structure, which DFT may not use (12 atoms): 10 s on 4 vCPUs (AMD EPYC).", "r²SCAN single point, 9 runs (12 atoms): from 21 s (256 k-points, light settings) to 90 s (256 k-points, spin-polarised, light settings) on 4 vCPUs (Intel Xeon), summing to 7.3 min.", "r²SCAN single point, 2 runs (24 atoms, 128 k-points, spin-polarised, light settings): 23 to 48 s each on 16 vCPUs (Intel Xeon).", "r²SCAN relaxation (12 atoms, 256 k-points, 6 steps): 14 s on 16 vCPUs (Intel Xeon).", "r²SCAN single point with band energies (12 atoms, 288 k-points, bands at 156 k-points): 21 s on 16 vCPUs (Intel Xeon).", "r²SCAN single point with density of states (12 atoms, 128 k-points, 1,024-point k-mesh for the density of states): 51 s on 4 vCPUs (Intel Xeon).", "r²SCAN+SOC single point with density of states (12 atoms, 128 k-points, 1,024-point k-mesh for the density of states): 32 s on 16 vCPUs (Intel Xeon).", "Together these used 70 vCPU-minutes."]}}